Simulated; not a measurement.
{"formula": "InGaBi2", "space_group": "I-42d", "property": "surface energy and work function", "of": {"face": "(1 0 1)", "termination": "half a plane of Bi, with In at 0.73 Å beneath it as cut"}, "method": {"name": "r²SCAN+rVV10 on a slab", "program": "dft", "known_error": "In our r²SCAN tests, work functions were 0.2 eV too low on average and up to 0.7 (37 faces of 16 crystals), and five elements' mean surface energies within 21% of measurement; compounds' are untested."}, "notes": ["The surface stress is rough: in our test on one face of a metal, it went from 0.8 to 1.9 N/m with the mesh and the thickness.", "The cut leaves half of one plane on each side, and a face that ends in a whole plane can have very different values.", "The cut breaks 6.3 In–Bi (2.90 Å) and 2.1 Ga–Bi (2.74 Å) bonds per nm², for the two new faces together.", "The slab is bare and stoichiometric. A learned potential (PET-OMat) chose its cut and starting positions, from which r²SCAN+rVV10 relaxed it. A reconstruction may have been missed, and no other thickness was tried.", "The values leave out spin–orbit coupling."], "caution": "Some of these results are doubtful; see the notes after them.", "values": {"surface_energy_J_per_m2": 0.54, "work_function_eV": null, "tensile_surface_stress_averaged_over_directions_N_per_m": 0.9, "outer_atoms_move_out_from_slab_middle_A": {"Bi": -0.28}}, "structure": {"cell": {"a": 6.527, "c": 12.965}, "sites": [["In", "4a", 0, 0, 0], ["Ga", "4b", 0, 0, 0.5], ["Bi", "8d", 0.2719, 0.25, 0.125]], "relaxed_in": "r²SCAN+rVV10", "starting_structure": "a calculated one from the Alexandria database", "slab": {"atoms": 48, "thickness_A": 17.5, "surface_cell": {"a": 6.53, "b": 14.52, "gamma": 90.0}}}, "ground_state": {"method": "r²SCAN+rVV10", "program": "dft", "energy_above_hull_meV_per_atom": 6, "magnetic_order": "none"}, "notes_on_the_results": {"notes": ["The crystal has next to no gap, but the slab has one of 0.28 eV, and its Fermi level is taken at the middle of that. So its levels are unreliable, and aren't given as values.", "Relaxing moves In atoms by up to 2.0 Å, so the values are of a face that has rearranged, and may no longer end as it was cut.", "The remaining notes are on the crystal's structure and ground state.", "The ground state's bands, in r²SCAN+rVV10, touch or overlap only slightly, and that functional can close a real gap.", "Spin–orbit coupling takes the ground state's density of states at the Fermi level from 0.03 to 0.09 per eV per atom."]}, "run_times": {"this_property": ["The learned potential PET-OMat, first guess at the structure, which DFT may not use (8 atoms): 8 s on 4 vCPUs (Intel Xeon).", "The learned potential PET-OMat, screening and relaxations of candidate slabs, 4 runs (at most 112 atoms): from 41 s (1 face) to 6.2 min (13 faces) on 16 vCPUs, summing to 8.6 min.", "r²SCAN+rVV10 relaxation in a fixed cell, 3 runs (cell with vacuum): from 56 s (24 atoms, 25 k-points, 5 steps) to 8.3 min (48 atoms, 18 k-points, 8 steps) on 16 vCPUs, summing to 11 min.", "r²SCAN+rVV10 single point, 3 runs: from 55 s (24 atoms, 49 k-points, cell with vacuum) to 1.9 min (32 atoms, 45 k-points, cell with vacuum) on 16 vCPUs (AMD EPYC), summing to 4.4 min.", "r²SCAN+rVV10 single point, 2 runs: 1.7 min (8 atoms, 735 k-points) and 3.3 min (16 atoms, 432 k-points) on 4 vCPUs.", "r²SCAN+rVV10 single point (48 atoms, 36 k-points, cell with vacuum): 7 s on one H100 GPU.", "r²SCAN+rVV10 single point with band energies, 2 runs (cell with vacuum): 2.5 min (32 atoms, 45 k-points, bands at 17 k-points) and 3.0 min (48 atoms, 36 k-points, bands at 14 k-points) on 16 vCPUs (AMD EPYC).", "Together these used 8.1 vCPU-hours and 7 s of an H100.", "These runs were for 3 cuts of its faces together."]}}